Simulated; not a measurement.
{"formula": "RhZn4Ga", "space_group": "C2/c", "property": "plasma frequency and Fermi velocity", "method": {"name": "r²SCAN", "program": "The DFT code and BoltzTraP2 26.3.1", "known_error": "In our tests on 28 metals, its plasma frequencies missed the measured ones by 13% in the median and were mostly too high, most of all in the magnets Fe and FeSn, at 1.7 and 2.6 times the measured."}, "notes": ["BoltzTraP2 interpolated the bands from 2570 irreducible k-points. The sums over the Fermi surface are at 300 K, without spin–orbit coupling. The plasma frequency is Drude's, unscreened. All electrons are taken to have one mean free path λ, which isn't calculated. Correlations that make electrons heavier are left out."], "structure": {"cell": {"a": 5.032, "b": 14.378, "c": 4.752, "beta": 92.64}, "sites": [["Rh", "4e", 0, 0.1375, 0.25], ["Zn", "8f", 0.2343, 0.0286, 0.6296], ["Zn", "8f", 0.2479, 0.2014, 0.7581], ["Ga", "4e", 0, 0.6289, 0.25]], "relaxed_in": "r²SCAN", "starting_structure": "a calculated one from the Alexandria database"}, "values": {"plasma_frequency_eV": 3.66, "rms_fermi_velocity_1e5_m_per_s": 5.9, "resistivity_times_mean_free_path_1e-16_ohm_m2": 23.5, "lowest_plasma_frequency_eV": 3.51, "highest_plasma_frequency_eV": 3.87, "resistivity_times_mean_free_path_along_best_axis_1e-16_ohm_m2": 21.9, "resistivity_times_mean_free_path_along_worst_axis_1e-16_ohm_m2": 24.9}, "ground_state": {"method": "r²SCAN", "program": "dft", "energy_above_hull_meV_per_atom": 77, "magnetic_order": "none"}, "notes_on_the_results": {"notes": ["The plasma frequency is 3.87 eV along c, 3.58 along b and 3.51 normal to the bc plane, with a root mean square of 3.66. On their own k-mesh, these sums have 0.21 states per eV and atom at the Fermi level.", "The resistivity times λ is 21.9 × 10⁻¹⁶ Ω m² at 21° from c, 23.9 along b and 24.9 at 21° from [101], with a harmonic mean of 23.5."]}, "run_times": {"this_property": ["r²SCAN single point with band energies, 8 runs (12 atoms, 256 k-points): from 11 s (bands at 143 k-points) to 37 s (bands at 1,285 k-points) on 16 vCPUs (AMD EPYC), summing to 3.2 min.", "BoltzTraP2, band interpolation and Boltzmann transport, 4 runs (12 atoms, 5 bands): from 6 s (143 irreducible k-points) to 44 s (2,570 irreducible k-points) on 4 vCPUs (AMD EPYC), summing to 69 s.", "Together these used 55 vCPU-minutes."]}}